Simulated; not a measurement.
{"formula": "Cu6WSiS8", "space_group": "P6_3mc", "property": "relaxed structure and formation energy", "method": {"name": "r²SCAN", "program": "dft", "known_error": "On compounds other than oxides and halides in our tests, it missed measured formation enthalpies by 0.06 eV per atom and volumes by 1.6% on average. Its competing phases and elements may have used any of our builds. Put on one zero, their energies agreed within 0.13 meV per atom in nine of ten, but about one magnetic run in fifty ended in another state."}, "notes": ["A learned potential took the relaxation's first steps, and DFT finished it. No distortion of lower symmetry was looked for, except any that an order of spins or orbitals brings, so the crystal may be unstable against one.", "The values with spin–orbit coupling rest on a further run, with no atom moved. All the others leave it out.", "The hull is built from a list of measured and predicted phases of these elements, in the same method. Most of those were relaxed by a learned potential and then loosely by DFT, which in a few left the potential's cell as it was.", "In our tests the cohesive energies of 22 transition metals missed by 0.4 eV per atom on average, and a compound carries its elements' errors in proportion.", "A label such as Cu1 counts that element's sites, in the structure's order.", "Our list of phases has no other structure of this formula, so none was compared.", "r²SCAN puts Cu's and Ag's filled d levels too high, so such a compound's gap is typically 0.6 to 1.1 eV too narrow, and can close."], "caution": "Some of these results are doubtful; see the notes after them.", "structure": {"cell": {"a": 7.459, "c": 12.28}, "sites": [["Cu", "6c", 0.1599, 0.8401, 0], ["Cu", "6c", 0.4962, 0.5038, 0.2494], ["W", "2b", "1/3", "2/3", 0.8773], ["Si", "2a", 0, 0, 0.246], ["S", "2a", 0, 0, 0.4205], ["S", "2b", "1/3", "2/3", 0.6939], ["S", "6c", 0.1581, 0.8419, 0.1864], ["S", "6c", 0.4982, 0.5018, 0.9377]], "relaxed_in": "r²SCAN", "before_relaxation": {"source": "a guess, made by putting other elements into another crystal's structure, and relaxing or resizing it with learned potentials", "space_group": "P6_3mc", "cell": {"a": 7.456, "c": 12.275}, "sites": [["Cu", "6c", 0.1602, 0.8398, 0], ["Cu", "6c", 0.4956, 0.5044, 0.2489], ["W", "2b", "1/3", "2/3", 0.8768], ["Si", "2a", 0, 0, 0.2468], ["S", "2a", 0, 0, 0.4218], ["S", "2b", "1/3", "2/3", 0.6936], ["S", "6c", 0.1584, 0.8416, 0.1868], ["S", "6c", 0.4982, 0.5018, 0.9379]]}}, "values": {"formation_energy_eV_per_atom": -0.539, "energy_above_hull_meV_per_atom": 0, "cohesive_energy_eV_per_atom": 4.27, "band_gap_eV": 1.43, "density_g_per_cm3": 4.77, "volume_Å3_per_atom": 18.49, "magnetic_order": "none", "formation_energy_with_spin_orbit_eV_per_atom": -0.535, "band_gap_with_spin_orbit_eV": 1.34, "dimensions_of_bonding": 3, "is_polar": true, "nearest_neighbours_Å": {"Si–S": 2.14, "W–S": 2.25, "Cu–S": 2.29}, "neighbours": {"Cu1 and Cu2": "4 S at 2.29 to 2.32 Å and 1 W at 2.70 to 2.71 Å [CuS₄ tetrahedron, angles 105 to 115°]", "W": "4 S (1 at 2.25 and 3 at 2.26 Å) and 6 Cu (3 at 2.70 and 3 at 2.71 Å) [WS₄ tetrahedron]", "Si": "4 S (1 at 2.14 and 3 at 2.17 Å) [SiS₄ tetrahedron]", "S1 and S3": "1 Si at 2.14 to 2.17 Å and 3 Cu at 2.29 to 2.32 Å", "S2 and S4": "1 W at 2.25 to 2.26 Å and 3 Cu at 2.31 to 2.32 Å"}, "shortest_distances_of_other_pairs_Å": {"Cu–Cu": 3.58, "Cu–Si": 3.66}, "lowest_mixture_of_other_formulas": [{"formula": "Cu3SiS4", "space_group": "I-42m", "share_of_atoms": 0.5, "formation_energy_eV_per_atom": -0.536, "structure_is_from": "Alexandria"}, {"formula": "Cu3S2", "space_group": "P-42_1m", "share_of_atoms": 0.312, "formation_energy_eV_per_atom": -0.267, "structure_is_by_analogy": true}, {"formula": "WS2", "space_group": "P6_3/mmc", "share_of_atoms": 0.188, "formation_energy_eV_per_atom": -0.907, "structure_is_from": "the Materials Project"}], "energy_above_that_mixture_meV_per_atom": -18}, "notes_on_the_results": {"notes": ["Through its 4 S, each Cu shares an edge with 1 W, and corners with 8 Cu (Cu–S–Cu 103 to 114°) and 2 Si. Through its 4 S, W shares edges with 6 Cu. Through its 4 S, Si shares corners with 12 Cu.", "The formation energy is relative to fcc Cu, bcc W, diamond Si and orthorhombic S₈.", "The relaxed crystal is itself among the listed phases, one built by analogy with a form of Cu₆GeWS₈.", "No moments survive from a start with parallel spins.", "Whether the band gap is direct is left open, since the calculated cell is nearly 4 copies of a smaller one, whose bands it folds together."]}, "run_times": {"relaxation_and_ground_state": ["The learned potential PET-MAD, first guess at the structure, which DFT may not use (32 atoms): 13 s on 4 vCPUs (AMD EPYC).", "r²SCAN single point, 3 runs (32 atoms): from 29 s (18 k-points) to 48 s (18 k-points, spin-polarised) on 4 vCPUs (AMD EPYC), summing to 2.0 min.", "r²SCAN relaxation (32 atoms, 18 k-points, 5 steps): 18 s on 16 vCPUs (AMD EPYC).", "r²SCAN single point with band energies, 2 runs (32 atoms, 18 k-points): 21 s (bands at 14 k-points) and 27 s (bands at 22 k-points) on 16 vCPUs (AMD EPYC).", "r²SCAN+SOC single point with band energies (32 atoms, 18 k-points, bands at 7 k-points): 36 s on 16 vCPUs (AMD EPYC).", "Together these used 36 vCPU-minutes."]}}